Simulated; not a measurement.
{"formula": "AlCrS3", "space_group": "Pnma", "property": "electric field gradients and quadrupole couplings", "method": {"name": "r²SCAN", "program": "dft", "known_error": "In our tests on 74 crystals, none a known magnet or with a U, 83 quadrupole couplings lay typically 10% from the measured ones, but small ones can be far off, and in four salts with nearly degenerate d orbitals Fe's Mössbauer splittings were mostly 1.6 to 3 times too large."}, "notes": ["The gradients are for atoms at rest. Vzz is the tensor's principal value of largest size. A coupling is the size of eQVzz/h, for the isotope's tabulated quadrupole moment Q (Stone, IAEA, INDC(NDS)-0833, 2021). A site's number counts its element's sites in the structure's order.", "The gradients are those of the magnetic state, whose order, uneven filling of the orbitals or slight distortion can give a site a gradient or an asymmetry that the structure's symmetry forbids. Where it makes a site's atoms differ, the largest is given. An NQR line leaves out the hyperfine field of that order, which would split it.", "The remaining notes are on the crystal's structure and ground state.", "r²SCAN can choose the wrong magnetic order, or give one to a crystal that really has none."], "caution": "The crystal's structure or ground state is in some doubt; see the notes after the results.", "values": {"sites": {"Al": {"Vzz_1e21_V_per_m2": 0.52, "asymmetry": 0.66, "Vzz_axis": "at 76° to its shortest bond (to S)", "isotope": "27Al", "quadrupole_coupling_size_MHz": 1.83, "highest_NQR_line_MHz": 0.511}, "Cr": {"Vzz_1e21_V_per_m2": 0.85, "asymmetry": 0.7, "isotope": "53Cr", "quadrupole_coupling_size_MHz": 3.08, "highest_NQR_line_MHz": 1.66}, "S1": {"Vzz_1e21_V_per_m2": -2.86, "asymmetry": 0.62, "isotope": "33S", "quadrupole_coupling_size_MHz": 4.81, "highest_NQR_line_MHz": 2.55}, "S2": {"Vzz_1e21_V_per_m2": -2.82, "asymmetry": 0.43, "isotope": "33S", "quadrupole_coupling_size_MHz": 4.73, "highest_NQR_line_MHz": 2.43}, "S3": {"Vzz_1e21_V_per_m2": 3.53, "asymmetry": 0.27, "isotope": "33S", "quadrupole_coupling_size_MHz": 5.92, "highest_NQR_line_MHz": 3.0}}}, "structure": {"cell": {"a": 9.751, "b": 3.58, "c": 11.819}, "sites": [["Al", "4c", 0.2322, 0.25, 0.2046], ["Cr", "4c", 0.4045, 0.25, 0.8898], ["S", "4c", 0.2618, 0.25, 0.3917], ["S", "4c", 0.4045, 0.25, 0.6812], ["S", "4c", 0.4245, 0.25, 0.0962]], "relaxed_in": "r²SCAN", "starting_structure": "a guess, made by putting other elements into another crystal's structure, and relaxing or resizing it with learned potentials"}, "ground_state": {"method": "r²SCAN", "program": "dft", "energy_above_hull_meV_per_atom": 0, "magnetic_order": "antiferromagnetic"}, "notes_on_the_results": {"notes": ["By Löwdin's projections, Al's p orbital along the axis of Vzz holds 0.54 electrons, and the two across it 0.54 each on average. These counts move charge from anions to cations, so they compare only between sites with like neighbours, and to about 0.03 electron. In our tests an imbalance of under 0.2 electron followed the gradient poorly.", "The remaining notes are on the crystal's structure and ground state.", "Without a U, the gap in r²SCAN of a compound with moments on an open d shell can be several times too narrow."]}, "run_times": {"this_property": ["r²SCAN single point with electric field gradients (20 atoms, 96 k-points, spin-polarised): 25 s on 16 vCPUs (AMD EPYC).", "r²SCAN single point (20 atoms, 96 k-points, spin-polarised): 34 s on 16 vCPUs (AMD EPYC).", "Together these used 16 vCPU-minutes."]}}